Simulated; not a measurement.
{"guest": "Cl", "face": "MnP-type RhSi(011)", "about": "Cl on the face and between the atoms under it. That bears on whether it gathers at the face of a growing film of RhSi, or is buried in it. The face was cut from the crystal with a = 5.57, b = 3.11, c = 6.39 Å, with Si outermost.", "coverage": "1 Cl atom in the cell, or 1.3 on each nm²", "method": "Plane-wave PAW DFT in VASP 6.6.1, with its usual datasets at 450 eV. rev-vdW-DF2 made the structures, from the proposals of the learned potential PET-MAD. RPBE, BEEF-vdW and r²SCAN+rVV10 are single points on those, with all lengths scaled to each one's own lattice. The face is an ideal one, in a small cell with no other defect, and energies are electronic unless they say otherwise. The slab is Rh32Si32, 9.8 Å thick with its lowest 20 atoms held, in a cell of 0.79 nm² by 23.6 Å. Its k-mesh is 3×3 for structures and 4×4 shifted for energies, which are extrapolated from a Gaussian smearing of 0.2 eV, and have a dipole correction. The slab's runs have no spin, and each state was tested for a magnet from one start in rev-vdW-DF2. Against rev-vdW-DF2's, lengths are +0.8% in RPBE, +0.5% in BEEF-vdW, -0.5% in r²SCAN+rVV10. A depth is measured from the surface that a ball of radius 4 Å traces as it rolls over the film's nuclei. An atom is on the face where that is negative, shallow down to 2.15 Å, and deep from there to 4.3 Å.", "search": "PET-MAD relaxed 224 starts of the atom, on the face and under it, and found 6 minima that leave the other atoms on their sites. DFT relaxed the lowest few of each zone. A zone's state is the lowest that ended there. Any structure in which whole planes of the film had slid was set aside, even if lower, since these values are for the unfaulted film. PET-MAD then tried 96 bands between near minima, and 48 pushes of the atom. A top is the highest saddle that DFT converged on the lowest route that was found between two states, and was followed down on both sides. A route may begin at any site on the face whose depth is less than −0.8 Å, since moves along the face are taken to be easier. A lower state or route may exist, and a hop this near the face needn't have the bulk's barrier. Last, as a test, each buried state with a film atom over 0.6 Å off its clean site was shaken at random, by about 0.08 Å an atom, and relaxed again. One such shake can miss an unstable state.", "known_errors": ["Our check against measurements, mostly quoted ones, had only lone atoms in pure metals, with no halogen and only two on a lattice site. It added the interstitials' zero-point energies. For the deepest H's energy against the enthalpy of solution in the bulk, in 14 cases (H), rev-vdW-DF2 was off by a mean 0.11 eV (24% of their mean size), and by 21% in the changes between them, which met our mark. The first figure is 42% in RPBE, 52% in BEEF-vdW and 23% in r²SCAN+rVV10. For the face's state against the deepest, beside the enthalpy of segregation, in 15 cases (C, S, Si and H), rev-vdW-DF2 was off by a mean 0.29 eV (23% of their mean size), and by 56% in the changes between them, which missed our mark. The first figure is 25% in RPBE, 25% in BEEF-vdW and 30% in r²SCAN+rVV10. Those on a lattice site were off by 0.70 eV (50%) and 0.75 eV (79%), against measurements that we had marked beforehand as weak.", "For the barriers against measured ones, most of which are of diffusion in the bulk and were set beside the inner hop's, in 15 cases (C, H, N and O), rev-vdW-DF2 was off by a mean 0.24 eV (18% of their mean size), and by 34% in the changes between them, which missed our mark. The first figure is 17% in RPBE, 19% in BEEF-vdW and 19% in r²SCAN+rVV10.", "In random samples, the differences between a case's states and tops moved by a mean 0.01 eV (1% of their mean size) and at most 0.10 eV, in 174 cases, with two more k-points each way in rev-vdW-DF2. Lone atoms' formation energies then moved by a mean 0.01 eV (1% of their mean size) and at most 0.14 eV, in 171 cases. The Bader charges' grid wasn't tested.", "Our DFT code, a second code with its own datasets, differed on the energies between states and tops by a mean 0.02 eV (1% of their mean size) and at most 0.14 eV, in 122 cases, and in r²SCAN+rVV10 by a mean 0.02 eV (1% of their mean size) and at most 0.15 eV, in 122 cases. It didn't repeat the formation energies.", "On lattice sites, a larger slab moved those differences in rev-vdW-DF2 by a mean 0.11 eV (13% of their mean size) and at most 0.53 eV, in 18 cases, and the formation energies by a mean 0.09 eV (5% of their mean size) and at most 0.59 eV, in 20 cases.", "Between the atoms, a larger slab moved those differences in rev-vdW-DF2 by a mean 0.08 eV (4% of their mean size) and at most 0.37 eV, in 9 cases, and the formation energies by a mean 0.05 eV (4% of their mean size) and at most 0.20 eV, in 9 cases.", "With three times the starts, on the same potential, 1 of 119 states and 1 of 15 tops were new or over 0.05 eV lower."], "doubts": ["Some of these results are doubtful; see the notes after them."], "notes_on_the_results": {"doubts": ["The deep state has a whole plane of the film shifted sideways by 0.4 Å, so its energy may depend on the slab's size.", "The deep state isn't the lowest that was found. A structure with one of the film's atoms moved by over 1.5 Å lies 1.08 eV lower, in rev-vdW-DF2 on the structures' mesh, and such structures weren't sought for themselves.", "The top before the deep state has a whole plane of the film shifted sideways by 0.4 Å, so its energy may depend on the slab's size."]}, "run_times": ["rev-vdW-DF2 single points on a crystal at several volumes in VASP (8 atoms): 872 s on 16 vCPUs (AMD EPYC).", "RPBE single points on a crystal at several volumes in VASP (8 atoms): 295 s on 16 vCPUs (AMD EPYC).", "BEEF-vdW single points on a crystal at several volumes in VASP (8 atoms): 846 s on 16 vCPUs (AMD EPYC).", "r²SCAN+rVV10 single points on a crystal at several volumes in VASP (8 atoms): 819 s on 16 vCPUs (AMD EPYC).", "a search with the learned potential PET-MAD, 5 runs (64 to 65 atoms): 24 to 4,152 s each on 16 vCPUs (AMD EPYC, Intel Xeon).", "rev-vdW-DF2 relaxation of a slab in VASP, with the learned potential PET-MAD choosing the steps, 10 runs (64 to 65 atoms): 537 to 4,006 s each on 16 vCPUs (AMD EPYC, Intel Xeon).", "rev-vdW-DF2 single point on a slab in VASP, with Bader's charges by critic2, 4 runs (64 to 65 atoms): 447 to 823 s each on 16 vCPUs (AMD EPYC, Intel Xeon).", "RPBE, BEEF-vdW and r²SCAN+rVV10 single points on a slab in VASP, 4 runs (64 to 65 atoms): 2,163 to 2,935 s each on 16 vCPUs (AMD EPYC, Intel Xeon).", "rev-vdW-DF2 test for spin in VASP (64 atoms): 1,634 s on 16 vCPUs (AMD EPYC).", "rev-vdW-DF2 test for spin, force constants of a guest, and single point without it in VASP, 3 runs (65 atoms): 2,449 to 3,817 s each on 16 vCPUs (AMD EPYC).", "rev-vdW-DF2 search for a saddle in VASP, with the learned potential PET-MAD choosing the steps, 4 runs (65 atoms): 1,594 to 1,906 s each on 16 vCPUs (Intel Xeon).", "rev-vdW-DF2 relaxations from a saddle's two sides in VASP, with the learned potential PET-MAD choosing the steps (65 atoms): 7,119 s on 16 vCPUs (AMD EPYC).", "rev-vdW-DF2 relaxation of a molecule, and its single points in four functionals, in VASP, 2 runs (2 atoms): 132 to 182 s each on 16 vCPUs (AMD EPYC)."]}